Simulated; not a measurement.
{"formula": "Na2ZnSn2S6", "space_group": "Fdd2", "property": "the gap in a hybrid whose share of exact exchange follows the crystal's screening", "method": {"name": "a dielectric-dependent hybrid, starting from the crystal as relaxed in r²SCAN+rVV10", "program": "dft", "run_in": "DD-r²SCANH with spin–orbit coupling", "in_general": "DD-r²SCANH is r²SCAN with a share 1/ε∞ of exact exchange at every range. Elements beyond Ni bring spin–orbit coupling, except beside some lanthanides. Zero-point motion, narrowing wide gaps by up to 1 eV, is omitted. Allowing for both, over 39 solids (Riemelmoser et al., 2026, Nat. Commun. 17, 8323) its mean error was 0.1 eV for gaps under 4.5 eV and 0.4 above. HSE06 rivals it only below 2 eV. The DFT code gives the permittivity and the levels, and our own scripts find the band edges among them.", "caveats": ["This hybrid has no fitted number, but its authors chose r²SCAN as its base by agreement with measured band gaps, and this crystal may have been among those compared."]}, "structure": {"cell": {"a": 13.008, "b": 23.448, "c": 7.241}, "sites": [["Na", "16b", 0.0785, 0.2005, 0], ["Zn", "8a", 0, 0, 0.2376], ["Sn", "16b", 0.1225, 0.1111, 0.5143], ["S", "16b", 0.0372, 0.4208, 0.5545], ["S", "16b", 0.0547, 0.3629, 0.0762], ["S", "16b", 0.1044, 0.2648, 0.6724]], "relaxed_in": "r²SCAN+rVV10", "starting_structure": "a measured one from the Crystallography Open Database"}, "values": {"band_gap_by_DD-r²SCANH_in_eV": 3.56, "excess_of_the_least_direct_gap_over_the_band_gap_by_DD-r²SCANH_in_eV": 0, "electronic_permittivity_by_r²SCAN": 4.56}, "notes_on_the_results": {"notes": ["The DFT code calculated the crystal as relaxed in r²SCAN+rVV10, with no atom moved, in the dielectric-dependent hybrid DD-r²SCANH, which here is r²SCAN with 21.9% exact exchange at every range.", "That share is the inverse of the electronic permittivity, which by perturbation theory in r²SCAN is 4.56, the mean of the principal values 4.28, 4.63 and 4.78.", "Band gap in DD-r²SCANH, with spin–orbit coupling: 3.56 eV, direct, at Γ. Without the coupling the band gap is 3.57 eV. The change that the coupling makes was found on a coarser k-mesh."]}, "run_times": {"this_calculation": ["r²SCAN DFPT permittivity and Born charges with their ground state (22 atoms, 32 k-points, further k-points of its own for the field's response): 45 s on 16 vCPUs (AMD EPYC).", "r²SCAN-based global hybrid single point (22 atoms, 24 k-points): 80 s on 32 vCPUs (AMD EPYC).", "r²SCAN+SOC single point with band energies (22 atoms, 12 k-points, with a search for the band edges over many further k-points): 41 s on 16 vCPUs (AMD EPYC).", "r²SCAN-based global hybrid single point with band energies (22 atoms, 15 k-points, bands at 4 k-points): 7.6 min on 16 vCPUs (Intel Xeon).", "r²SCAN-based global hybrid+SOC single point (22 atoms, 15 k-points): 8.0 min on 32 vCPUs (Intel Xeon).", "Together these used 7.4 vCPU-hours."]}}